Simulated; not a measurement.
{"formula": "La(OH)S", "space_group": "P2_1/m", "property": "relaxed structure and formation energy", "method": {"name": "r²SCAN", "program": "dft", "known_error": "On compounds other than oxides and halides in our tests, it missed measured formation enthalpies by 0.06 eV per atom and volumes by 1.6% on average. Its competing phases and elements may have used any of our builds. Put on one zero, their energies agreed within 0.13 meV per atom in nine of ten, but about one magnetic run in fifty ended in another state."}, "notes": ["A learned potential took the relaxation's first steps, and DFT finished it. No distortion of lower symmetry was looked for, except any that an order of spins or orbitals brings, so the crystal may be unstable against one.", "The hull is built from a list of measured and predicted phases of these elements, in the same method. Most of those were relaxed by a learned potential and then loosely by DFT, which in a few left the potential's cell as it was.", "The formation energy leaves out zero-point energy, which matters with so much hydrogen.", "Our list of phases has no other structure of this formula, so none was compared.", "The gap in r²SCAN is typically 20 to 30% too narrow, by our tests."], "structure": {"cell": {"a": 5.717, "b": 4.199, "c": 6.728, "beta": 113.66}, "sites": [["La", "2e", 0.1512, 0.25, 0.2872], ["O", "2e", 0.8163, 0.25, 0.9104], ["H", "2e", 0.6409, 0.25, 0.8965], ["S", "2e", 0.6962, 0.25, 0.3748]], "relaxed_in": "r²SCAN", "before_relaxation": {"source": "a calculated one, made by putting other elements into a structure from the Materials Project or the Crystallography Open Database and relaxing it with the learned potential PET-OMat", "space_group": "P2_1/m", "cell": {"a": 5.712, "b": 4.17, "c": 6.835, "beta": 114.17}, "sites": [["La", "2e", 0.1474, 0.25, 0.2868], ["O", "2e", 0.8144, 0.25, 0.9093], ["H", "2e", 0.6327, 0.25, 0.8843], ["S", "2e", 0.6985, 0.25, 0.38]]}}, "values": {"formation_energy_eV_per_atom": -2.283, "energy_above_hull_meV_per_atom": 0, "cohesive_energy_eV_per_atom": 5.3, "band_gap_eV": 3.1, "gap_is_direct": false, "least_direct_gap_eV": 3.39, "density_g_per_cm3": 4.22, "volume_Å3_per_atom": 18.49, "magnetic_order": "none", "dimensions_of_bonding": 3, "is_polar": false, "nearest_neighbours_Å": {"O–H": 0.97, "La–O": 2.49, "La–S": 2.89}, "neighbours": {"La": "3 O (1 at 2.49 and 2 at 2.53 Å) and 4 S (1 at 2.89, 1 at 2.93 and 2 at 2.96 Å)", "O": "1 H at 0.97 Å and 3 La (1 at 2.49 and 2 at 2.53 Å)", "H": "1 O at 0.97 Å, facing 2 S at 2.94 Å (O–H···S 117°)", "S": "4 La (1 at 2.89, 1 at 2.93 and 2 at 2.96 Å)"}, "lowest_mixture_of_other_formulas": [{"formula": "La(OH)3", "space_group": "P6_3/m", "share_of_atoms": 0.5, "formation_energy_eV_per_atom": -2.086, "structure_is_from": "the Materials Project"}, {"formula": "La10OS14", "space_group": "I4_1/acd", "share_of_atoms": 0.446, "formation_energy_eV_per_atom": -2.622, "structure_is_from": "the Materials Project"}, {"formula": "H2O", "space_group": "Cmc2_1", "share_of_atoms": 0.054, "formation_energy_eV_per_atom": -1.045, "structure_is_from": "the Materials Project"}], "energy_above_that_mixture_meV_per_atom": -14}, "notes_on_the_results": {"notes": ["Through its 3 O and 4 S, La shares edges with 8 La, and corners with 2 La.", "The formation energy is relative to double hcp La, O₂ molecules, H₂ molecules and orthorhombic S₈.", "No moments survive from a start with parallel spins.", "The band gap is indirect, from the zone-boundary point k = (0, 0, 0.5) to a point near k = (0, 0.33, 0). The least direct gap lies at a point near k = (0, 0.23, 0). Here k is in the reciprocal axes of the conventional cell."]}, "run_times": {"relaxation_and_ground_state": ["The learned potential PET-MAD, first guess at the structure, which DFT may not use (8 atoms): 13 s on 4 vCPUs (AMD EPYC).", "r²SCAN single point, 2 runs (8 atoms): 18 s (270 k-points) and 19 s (72 k-points, spin-polarised) on 4 vCPUs (Intel Xeon).", "r²SCAN relaxation (8 atoms, 72 k-points, 6 steps): 18 s on 4 vCPUs (Intel Xeon).", "r²SCAN single point with band energies, 3 runs (8 atoms, 72 k-points): from 8 s (bands at 28 k-points) to 11 s (bands at 130 k-points) on 4 vCPUs (Intel Xeon), summing to 28 s.", "Together these used 6.4 vCPU-minutes."]}}